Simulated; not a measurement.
{"film": "RuAl", "face": "RuAl(100)", "precursor": "RuO4", "co_reactants": ["Al(C2H5)3"], "about": "A calculated cycle of thermal atomic layer deposition (ALD), in growth on one face of the film itself, so it says nothing of nucleation on another material. Its values are calculated, and use a measurement only where they say so. The precursor and the process may never have been tried, and volatility wasn't calculated. * marks an adsorbed species, (g) a gas and (s) a solid. Formulas show which atoms are joined, and no multiple bonds.", "caveat": "In rev-vdW-DF2's tests of this slab with Cl, CO and an adatom, a finer k-mesh than the energies' moved an energy of adsorption by up to 0.02 eV (0.9%), a wider cell (where the site was the same) by 0.02 eV (0.9%), and more held layers by 0.02 eV (1.2%), where the percentages are of those energies' mean size.", "series": ["Thermal ALD on RuAl(100) with Al(C2H5)3, in which the metal's precursor changes", "Thermal ALD on RuAl(100) from RuO4, in which the co-reactant changes", "Thermal ALD from RuO4 and Al(C2H5)3, in which the film or its face changes"], "conditions": "RuO4 at 10 Pa for 2 s, then Al(C2H5)3 at 100 Pa for 10 s, each followed by 5 s in vacuum. Single Al(C2H5)3 units are in equilibrium with larger molecules, which are taken to land as such units with no barrier.", "method": {"slab": "The slab was cut from the crystal at rev-vdW-DF2's lattice (a = 2.993 Å), and is 8.8 Å thick, with its lowest 57% of atoms held and Al outermost. In rev-vdW-DF2 it had the lowest surface energy of 8 endings of 5 low-index faces that aren't polar, each in its smallest cell, at chemical potentials midway between those of the film's equilibria with its two neighbouring solids.", "dft": "Plane-wave PAW DFT in our DFT code. Each adsorbed fragment and each step was calculated alone on a slab about 11 to 14 Å wide. Learned potentials proposed poses and paths, and rev-vdW-DF2 gave the structures and the adsorbates' harmonic vibrations. r²SCAN+rVV10, optB88-vdW and RPBE are single points on those. optB88-vdW is close kin to rev-vdW-DF2, so their agreement shows little. RPBE has no dispersion, and can leave a molecule unbound on those structures, which acts as a false barrier to its landing, so its kinetics means little for bulky precursors.", "network": "The steps were listed by rule: the loss of each ligand, the scissions of small fragments, chosen transfers of H and of ligands, and the ways to volatile products. A step outside that list may be faster. A metal complex or silane that any of our cycles doses is taken only in the pose in which it lands, even where a step makes it on the face. Some have a form that is lower by 0.2 to about 2 eV, so such a step can be far too slow. No step here joins C* to C2*, which can matter. The co-reactant by itself runs on all this cycle's steps, which depend on the precursor's ligands, so its own deposit, and whether growth counts as self-limited, can differ greatly between cycles on one face.", "rates": "Harmonic transition-state theory, on the adsorbates' own modes less a saddle's lowest, with those under 50 cm⁻¹ raised to that, and ideal gases with their full entropy. There's no tunnelling, and equivalent paths count once. Diffusion and a molecule's landing in its adsorbed state are assumed to have no barrier. An atom joins or leaves a solid, with no barrier, as a bare adatom. On a flat face a lone one usually lies well above the solid, so the last ligand may leave more easily at a real step or island. A metal atom can also do so with one of the face's O, as at a kink, and in a further run with one halogen. Either can give etching, which may or may not be real. Where DFT's layers of a compound film's own elements, or of Al or Zn, gather into islands, atoms also pass straight between those and the solids, which can speed etching as well as growth, though a step's values are a lone adatom's. Other atoms first have to leave theirs.", "simulation": "Our own mean-field rate equations, with 15 sites a nm² and nothing fitted to measurements, ran from the clean face for up to 100 cycles. Residues can go on building up for thousands, so even a growth that isn't marked as still changing may later fall, or stop. By-products never return, one with a metal, Si or B but no C or H leaves no faster than its vapour pressure in that functional allows (where it isn't also a reactant, and the calculated solids and 100 Pa of O2 can make it up; RPBE's is often many powers of ten above the others', and can give false etching), and the face keeps its structure. In a cycle, residues stay on top and block the face, and a solid that their chemical potentials favour is only noted. The precursor was also run by itself, on the steps that all its cycles on this face share, and once more with its metal's carbides, nitrides, oxides and phosphides free to grow and one atomic layer of the film within reach. Any carbon of its own can also become graphite, with no barrier, in a third such run, and in no other. In those three its own O, and its N except on a nitride, are crowded as its other fragments are. No other solid has a surface of its own, so the model can miss the growth of an oxide that ends a real window. The cycles ended sooner only where they repeated exactly, or were very slow to integrate. Any others are marked as still changing if their deposit varied by over 5% plus 0.005 atoms a nm² in the last 30, unless they swing. A swing's mean can depend on the time steps. The metal and each calculated compound of the film's two elements can grow, with no barrier to nucleation or to mixing, though a bare metal atom reaches a compound only through its pure solid, and one atomic layer of the earlier film can react in each cycle, or in the whole of a reactant's run by itself. Many windows rest on that depth. Bare foreign adatoms that are under 1e-20 a site name no solid, unless the face also holds islands of them, or bare carbon chains.", "crowding": "A fragment's binding weakens as in DFT's layers of it, or of one with the same two or more atoms other than H, and steeply beyond the densest, which a small cell can make too sharp for a large ligand. Any other, and NH3, is raised by the layer's spreading pressure times its van der Waals footprint, and if it's volatile by at most its binding. Any attraction in DFT's layers is left out, unless single atoms gather into islands. A gas with a calculated vapour pressure counts as volatile above 1e-4 Pa, a sharp switch that can itself start or stop the growth. Only this cycle's own layers lend their curves, so another cycle on this face may crowd the same fragment differently. A molecule that may lie on top of the layer takes almost no room, so one that evaporates slowly can pile up past a layer. A metal complex's saddle is raised as its reactants are, and any other by the mean of its two sides. There are no hydrogen bonds between unlike species, so NH3 and H2O are hindered too much. In 5678 of our rev-vdW-DF2 calculations of a fragment or a saddle in a layer of another, made after this rule was chosen, the mean rise was 0.52 eV, and 0.80 eV by this rule, whose mean error was 0.50 eV (77% of the rises' mean size). 40% of those layers were of O, CO, Cl or F, and 75% on pure metals. A full layer can jam, since a step's products need their whole size in it, which can give a false lack of growth. Growth can be very sensitive to those sizes: making one residue 7% smaller cut one cycle's a hundredfold, and giving fragments that differ only in H their own sizes, in place of one, moved some onsets by over 200 K, in several functionals alike. The model also assumes that H crowds only H, that bare metal atoms crowd only each other, that a co-reactant's own O, N, halogen, Si, B, Al or Zn species crowd only each other (but for O beside a halide or oxide precursor), and that all the rest crowd each other. In DFT's layers those groups do crowd each other. The assumption stands in for a real layer's defects and for reactions on top of it, so the groups' amounts can add up to more than a real face holds. One further run has a single group."}, "checks_against_measurements": ["This model missed our pass mark against published processes (70% of each outcome right, and temperatures within 50 K, better than guessing their median and 75% in order). So did an earlier version, whose cases guided its changes. It ran at its own doses, on flat faces, and is fitted to no case, but wasn't built blind to any. Growth counted, self-limited or not, at any temperature that the paper tried, unless one foreign solid stayed favoured. The figures are rev-vdW-DF2's. Its new cases are too few for a pass. Of 6 processes that grew the metal, it grew it in 3, but all of those are just old cases with one more dose. In 6 that grew an oxide or a nitride, it grew no metal, but nothing else either. For 7 precursors, its temperatures of decomposition were a mean 219 K from the published ones (42% of the absolute temperature; +162 K with its sign), or 120 K (23%; +40 K) if their carbon can become graphite, against 85 K for guessing their median. Many of the published ones are only upper bounds, and one is disputed. On the old cases, which are no test of the changes, it grew the metal in 19 of the 24 that did (RPBE in 4, and rev-vdW-DF2 in 2 if every adsorbate crowds every other), and wrongly in 3 of the 11 that didn't. It was off by 78 K (16%; +58 K) in 18 lowest reported temperatures of growth, against 47 K for guessing, and by 267 K (50%; +255 K) in 8 of decomposition, or 126 K (24%; +37 K) with graphite, against 86 K. Temperatures outside 50 to 650 °C count as those ends, and without graphite 9 of the 15 precursors didn't decompose below 650 °C. Most of the processes that grew the metal burn the ligands of Ru, Rh or Ir, and none confirms the model's growth from a chloride, or of a silicide or an aluminide.", "Against the tabulated enthalpies of 26 whole reactions of 12 precursors (halides, carbonyls and RuO₄), for each molecule of precursor, the mean absolute error was 1.57 eV (47% of the mean size) in rev-vdW-DF2, 1.59 (47%) in r²SCAN+rVV10, 1.94 (57%) in optB88-vdW and 1.76 (52%) in RPBE. Every one was too far uphill in every method, so the methods' spread doesn't show this error. VASP repeated three of them in all but RPBE, and was a further 0.05 to 0.36 eV uphill (2% to 13% of the error). In rev-vdW-DF2, 93 differences between them of over 0.3 eV (5.1 on average) were 15% off, and 95% had the right sign. So rev-vdW-DF2 missed our pass mark (0.5 eV and 15%). For 3 that burn two precursors' ligands, the mean absolute error was 5.53 eV (8.9% of the mean size) in rev-vdW-DF2, 4.46 (7.1%) in r²SCAN+rVV10, 5.67 (9.1%) in optB88-vdW and 4.88 (7.8%) in RPBE. So rev-vdW-DF2 missed our pass mark (the same).", "Against 15 barriers of small molecules on Ru, Rh, Ir and NiAl, derived from measurements (three are those of functionals that match molecular beams, one of them RPBE), the mean absolute error was 0.41 eV (46% of the mean size) in rev-vdW-DF2, 0.50 (55%) in r²SCAN+rVV10, 0.35 (39%) in optB88-vdW and 0.16 (18%) in RPBE. On average rev-vdW-DF2 put the 7 from the gas 0.56 eV (77%) too low, the 5 splittings on the surface 0.29 eV (31%) too low and the 3 recombinations 0.28 eV (22%) too high. In rev-vdW-DF2, 29 differences between them of over 0.2 eV (0.87 on average) were 58% off, and 86% had the right sign. So rev-vdW-DF2 missed our pass mark (0.2 eV and 25%, with differences under 50% off and 85% right in sign). RPBE met it. Trends between faces are barely tested. No measured case had a halogen, a precursor or a large ligand, or was on Mo or a silicide.", "Against 9 binding energies of H, O and small molecules on Ru, Rh and Ir, derived from measurements, the mean absolute error was 0.33 eV (29% of the mean size) in rev-vdW-DF2, 0.49 (43%) in r²SCAN+rVV10, 0.33 (29%) in optB88-vdW and 0.29 (25%) in RPBE. In rev-vdW-DF2, all of them were too strong. RPBE's error is mostly that of NH₃ and two alkanes, which it binds too weakly or not at all. In rev-vdW-DF2, 7 differences between them of over 0.2 eV (0.61 on average) were 25% off, and 100% had the right sign. So rev-vdW-DF2 missed our pass mark (0.2 eV and 25%, with differences under 50% off and 85% right in sign). Trends between faces are barely tested. No measured case had a halogen, a precursor or a large ligand, or was on Mo or a compound."], "this_network": {"fragments": 44, "steps": {"with a saddle": 66, "with no saddle on their lowest proposed path": 1, "with an estimated top": 3}, "layers": 13}, "how_steps_are_given": "Each functional's list is the reaction energy and the barrier (electronic, in eV), and log10 of the rate constant per second at 200, 300 and 400 °C. All are for the bare face, and count from reactants that lie apart, so crowding changes them. A rate is the constant times each reactant's coverage, and a landing's is for one site at its dose's pressure. The bonds and the prefactor are rev-vdW-DF2's, and the prefactor goes with the electronic barrier at 300 °C. The lists of fastest steps rank only scissions, chosen transfers and desorption, and not additions or most other reverse steps, which may be faster.", "cycle": {"simulation": "rev-vdW-DF2's at 400 °C", "outcome": "no growth of RuAl, with solid Al2O3 favoured; the co-reactant by itself, from the clean face, goes on depositing its own metal", "route": "A closed route for one unit of film, which doesn't run at any useful rate. It's pieced together from the commonest steps in any of that simulation's cycles, with a preference for taking up a co-reactant and for ordinary by-products.", "net": {"reaction": "Al(C2H5)3(g) + RuO4(g) → RuAl(s) + 3/2 C2H4(g) + 3/2 C2H6(g) + 2 O2(g)", "electronic energy, and free energy at 200, 300 and 400 °C with each gas at 1 bar, in eV": {"rev-vdW-DF2": [2.23, 0.25, -0.14, -0.52], "r²SCAN+rVV10": [1.6, -0.38, -0.77, -1.16], "optB88-vdW": [2.5, 0.52, 0.12, -0.26], "RPBE": [2.11, 0.13, -0.26, -0.65]}, "agreement": "The functionals disagree on the sign at 300 °C, where they differ by up to 0.89 eV, or 276% of its mean size.", "by_other_methods": {"about": "Enthalpy at 298 K, partly from measurement. The gases and the solid's free atoms are in each method, in Gaussians, with rev-vdW-DF2's vibrations. The atoms condense by their elements' measured enthalpies of sublimation (CRC Handbook, 2000), and a compound forms from its elements in rev-vdW-DF2. It has no spin–orbit coupling, whose lowering of a heavy atom would put deposition further downhill. No rate or simulation uses it. Against the tabulated enthalpies of 12 reductions of gaseous halides and oxides by H₂, the mean absolute error was 0.46 eV (20% of the mean size) in ωB97M-V, 0.55 (23%) in ωB97M(2) and 0.35 (15%) in CCSD(T). So ωB97M-V missed our pass mark (0.5 eV and 15%). On the 26 reactions by which the slabs' methods were checked, the mean absolute error was 0.72 eV (21% of the mean size) in ωB97M-V, 0.85 (25%) in ωB97M(2) and 0.32 (9.4%) in CCSD(T). On the 3 that burn ligands, the mean absolute error was 1.68 eV (2.7% of the mean size) in ωB97M-V, 1.68 (2.7%) in ωB97M(2) and 0.32 (2.1%) in CCSD(T) (on the 1 that gave a value). No scored case had Rh or Ir.", "enthalpy_at_25_°C_eV": {"CCSD(T)": 0.96, "ωB97M-V": -0.77, "ωB97M(2)": 1.54}}}, "doses": [{"dose": "RuO4", "sum": "RuO4(g) → Ru(s) + 4 O*", "steps": [{"step": "RuO4(g) → RuO4*", "rev-vdW-DF2": [-7.87, 0.0, 3.8, 3.8, 3.7], "r²SCAN+rVV10": [-8.28, 0.0, 3.8, 3.8, 3.7], "optB88-vdW": [-8.34, 0.0, 3.8, 3.8, 3.7], "RPBE": [-6.24, 0.0, 3.8, 3.8, 3.7]}, {"step": "RuO4* → RuO3* + O*", "rev-vdW-DF2": [-0.16, 0.74, 5.5, 6.9, 7.9], "r²SCAN+rVV10": [-0.05, 0.77, 5.3, 6.7, 7.7], "optB88-vdW": [-0.08, 0.76, 5.3, 6.7, 7.7], "RPBE": [-0.36, 0.73, 5.7, 7.0, 8.0], "bonds_at_the_saddle": "Ru–O 3.14 Å", "log10_prefactor": 13.4}, {"step": "RuO3* → RuO2* + O*", "rev-vdW-DF2": [-0.87, 0.32, 9.9, 10.4, 10.9], "r²SCAN+rVV10": [-1.06, 0.31, 9.9, 10.5, 10.9], "optB88-vdW": [-0.94, 0.31, 10.0, 10.6, 11.0], "RPBE": [-1.14, 0.32, 9.9, 10.5, 10.9], "bonds_at_the_saddle": "Ru–O 2.69 Å", "log10_prefactor": 13.3}, {"step": "RuO2* → RuO* + O*", "note": "Its top isn't a converged saddle, but is held where a learned potential's was.", "rev-vdW-DF2": [0.04, 0.55, 6.6, 7.6, 8.3], "r²SCAN+rVV10": [0.44, 0.9, 2.8, 4.4, 5.6], "optB88-vdW": [-0.05, 0.47, 7.4, 8.3, 8.9], "RPBE": [0.15, 0.71, 4.8, 6.2, 7.1], "log10_prefactor": 12.4}, {"step": "RuO* → Ru(s) + O*, as at a kink, with no saddle by assumption", "reaction_energy_eV": {"rev-vdW-DF2": -1.97, "r²SCAN+rVV10": -2.04, "optB88-vdW": -1.88, "RPBE": -1.68}}]}, {"dose": "Al(C2H5)3", "sum": "Ru(s) + Al(C2H5)3(g) + 4 O* → RuAl(s) + 3/2 C2H4(g) + 3/2 C2H6(g) + 2 O2(g)", "steps": [{"step": "Al(C2H5)3(g) → Al(C2H5)3*", "rev-vdW-DF2": [-1.69, 0.0, 4.9, 4.8, 4.8], "r²SCAN+rVV10": [-1.89, 0.0, 4.9, 4.8, 4.8], "optB88-vdW": [-1.69, 0.0, 4.9, 4.8, 4.8], "RPBE": [-0.3, 0.0, 1.1, 0.7, 0.5]}, {"step": "Al(C2H5)3* → Al(C2H5)2* + C2H5*", "rev-vdW-DF2": [0.29, 0.79, 5.4, 6.8, 7.8], "r²SCAN+rVV10": [0.48, 0.95, 3.7, 5.4, 6.6], "optB88-vdW": [0.25, 0.74, 5.9, 7.2, 8.2], "RPBE": [0.01, 0.7, 6.3, 7.6, 8.5], "bonds_at_the_saddle": "Al–C 3.75 Å", "log10_prefactor": 13.7}, {"step": "Al(C2H5)2* → Al(C2H5)* + C2H5*", "rev-vdW-DF2": [0.24, 0.5, 7.5, 8.4, 9.0], "r²SCAN+rVV10": [0.53, 0.82, 4.1, 5.6, 6.6], "optB88-vdW": [0.23, 0.45, 8.0, 8.8, 9.4], "RPBE": [0.19, 0.63, 6.2, 7.3, 8.1], "bonds_at_the_saddle": "Al–C 3.59 Å", "log10_prefactor": 12.8}, {"step": "C2H5* → C2H4* + H*", "times": "3/2", "rev-vdW-DF2": [0.47, 1.22, 1.1, 3.2, 4.7], "r²SCAN+rVV10": [0.74, 1.33, 0.0, 2.3, 3.9], "optB88-vdW": [0.39, 1.21, 1.3, 3.4, 4.9], "RPBE": [0.5, 1.26, 0.7, 2.9, 4.4], "bonds_at_the_saddle": "C–H 2.02 Å", "log10_prefactor": 14.0}, {"step": "Al(C2H5)* + H* → Al* + C2H6*", "rev-vdW-DF2": [-0.28, 1.35, -1.0, 1.5, 3.3], "r²SCAN+rVV10": [-0.34, 1.32, -0.7, 1.8, 3.5], "optB88-vdW": [-0.26, 1.42, -1.8, 0.9, 2.8], "RPBE": [-0.53, 1.27, -0.2, 2.2, 3.9], "bonds_at_the_saddle": "Al–C 2.38 Å, C–H 1.51 Å", "log10_prefactor": 13.4}, {"step": "C2H5* + H* → C2H6*", "times": "1/2", "rev-vdW-DF2": [-0.05, 1.35, -1.5, 1.0, 2.8], "r²SCAN+rVV10": [-0.27, 1.17, 0.5, 2.7, 4.2], "optB88-vdW": [0.04, 1.53, -3.3, -0.5, 1.5], "RPBE": [-0.2, 1.51, -3.1, -0.3, 1.6], "bonds_at_the_saddle": "C–H 1.53 Å", "log10_prefactor": 12.9}, {"step": "C2H4* → C2H4(g)", "times": "3/2", "rev-vdW-DF2": [0.94, 0.94, 6.8, 8.5, 9.7], "r²SCAN+rVV10": [0.81, 0.81, 8.2, 9.6, 10.6], "optB88-vdW": [1.02, 1.02, 6.0, 7.8, 9.1], "RPBE": [0.5, 0.5, 11.5, 12.4, 12.9], "log10_prefactor": 16.8}, {"step": "C2H6* → C2H6(g)", "times": "3/2", "rev-vdW-DF2": [0.2, 0.2, 11.9, 12.1, 12.2], "r²SCAN+rVV10": [0.21, 0.21, 11.8, 12.0, 12.1], "optB88-vdW": [0.25, 0.25, 11.4, 11.7, 11.8], "RPBE": [-0.08, 0.0, 13.0, 13.1, 13.1], "log10_prefactor": 13.9}, {"step": "Ru(s) + Al* → RuAl(s)", "reaction_energy_eV": {"rev-vdW-DF2": -2.03, "r²SCAN+rVV10": -2.45, "optB88-vdW": -1.98, "RPBE": -2.0}}, {"step": "2 O* → O2*, with no saddle by assumption", "times": "2", "note": "Many starts of O2* fell apart as they relaxed on the learned potential PET-MAD, so the simulation lets it split and rejoin with no saddle, beside any path that has one. DFT didn't test that.", "reaction_energy_eV": {"rev-vdW-DF2": 3.64, "r²SCAN+rVV10": 3.68, "optB88-vdW": 3.77, "RPBE": 3.48}}, {"step": "O2* → O2(g)", "times": "2", "rev-vdW-DF2": [3.43, 3.43, -19.9, -13.7, -9.3], "r²SCAN+rVV10": [3.19, 3.19, -17.4, -11.6, -7.6], "optB88-vdW": [3.6, 3.6, -21.8, -15.2, -10.7], "RPBE": [2.89, 2.89, -14.2, -8.9, -5.3], "log10_prefactor": 16.4}]}]}, "competing_reactions": {"fastest_steps_of_each_reactant_and_ligand": {"RuO4*": [{"step": "RuO4* → RuO3* + O*", "values": "as above"}, {"step": "RuO4* → RuO4(g)", "rev-vdW-DF2": [7.87, 7.87, -65.1, -50.6, -40.4], "r²SCAN+rVV10": [8.28, 8.28, -69.4, -54.2, -43.5], "optB88-vdW": [8.34, 8.34, -70.1, -54.7, -43.9], "RPBE": [6.24, 6.24, -47.7, -36.2, -28.2], "log10_prefactor": 18.7}], "Al(C2H5)3*": [{"step": "Al(C2H5)3* → Al(C2H5)2* + C2H5*", "values": "as above"}, {"step": "Al(C2H5)3* → Al(C2H5)3(g)", "rev-vdW-DF2": [1.69, 1.69, 2.0, 5.0, 7.1], "r²SCAN+rVV10": [1.89, 1.89, -0.1, 3.2, 5.6], "optB88-vdW": [1.69, 1.69, 2.0, 5.0, 7.1], "RPBE": [0.3, 0.3, 13.0, 13.1, 13.1], "log10_prefactor": 19.9}], "C2H5*": [{"step": "C2H5* → C2H4* + H*", "values": "as above"}, {"step": "C2H5* → CH3CH* + H*", "rev-vdW-DF2": [0.83, 1.86, -5.5, -2.3, 0.0], "r²SCAN+rVV10": [1.1, 1.93, -6.2, -2.9, -0.5], "optB88-vdW": [0.76, 1.96, -6.5, -3.2, -0.8], "RPBE": [0.85, 2.0, -6.9, -3.4, -1.0], "bonds_at_the_saddle": "C–H 1.53 Å", "log10_prefactor": 14.1}, {"step": "C2H5* → CH2* + CH3*", "rev-vdW-DF2": [0.43, 2.32, -10.3, -6.1, -3.2], "r²SCAN+rVV10": [0.6, 2.43, -11.5, -7.1, -4.0], "optB88-vdW": [0.34, 2.29, -10.0, -5.8, -2.9], "RPBE": [0.4, 2.38, -11.0, -6.7, -3.6], "bonds_at_the_saddle": "C–C 2.31 Å", "log10_prefactor": 14.3}]}, "the_precursor_alone": {"about": "One dose and purge of the precursor on the clean face at 400 °C, in rev-vdW-DF2's simulation.", "gases_given_off_less_taken_up_per_nm2": {"RuO4(g)": -5.8, "RuO3(g)": 0.018}, "left_on_each_nm2": {"O*": 23, "AlO*": 0.58}, "one_of_its_routes": "RuO4(g) → Ru(s) + 4 O*", "steps": [{"step": "RuO4(g) → RuO4*", "values": "as above"}, {"step": "RuO4* → RuO3* + O*", "values": "as above"}, {"step": "RuO3* → RuO2* + O*", "values": "as above"}, {"step": "RuO2* → RuO* + O*", "values": "as above"}, {"step": "RuO* → Ru(s) + O*, as at a kink, with no saddle by assumption", "values": "as above"}]}, "by_thermodynamics": {"about": "Each reactant's most favourable overall reaction by itself or with the film, whatever its rate, among the calculated solids and this network's gases, by rev-vdW-DF2's free energy at 300 °C.", "RuO4": {"reaction": "8/3 RuAl(s) + RuO4(g) → 4/3 Al2O3(s) + 11/3 Ru(s)", "electronic energy, and free energy at 200, 300 and 400 °C with each gas at 1 bar, in eV": {"rev-vdW-DF2": [-14.75, -13.43, -13.17, -12.92], "r²SCAN+rVV10": [-15.98, -14.67, -14.41, -14.16], "optB88-vdW": [-15.32, -14.0, -13.75, -13.49], "RPBE": [-11.59, -10.28, -10.02, -9.76]}, "agreement": "The functionals agree on the sign at 300 °C, where they differ by up to 4.39 eV, or 34% of its mean size."}, "Al(C2H5)3": {"reaction": "2 RuAl(s) + Al(C2H5)3(g) → Ru2Al3(s) + 9/4 C(s) + 15/4 CH4(g)", "electronic energy, and free energy at 200, 300 and 400 °C with each gas at 1 bar, in eV": {"rev-vdW-DF2": [-3.03, -4.48, -4.75, -5.01], "r²SCAN+rVV10": [-3.25, -4.7, -4.97, -5.23], "optB88-vdW": [-2.88, -4.33, -4.6, -4.86], "RPBE": [-2.92, -4.37, -4.64, -4.9]}, "agreement": "The functionals agree on the sign at 300 °C, where they differ by up to 0.37 eV, or 8% of its mean size."}}, "decomposition_in_the_gas": {"method": "Single points in Gaussian bases in our DFT code, on PBE0-D3(BJ) structures, for the single steps that a search with the learned potential OrbMol-v2 found likeliest. Saddles have transition-state theory's rates, and bonds that break without one a ceiling, from rejoining at every collision. The rates are for 10 Pa of the vapour in 100 Pa of N2, and are forward ones alone, so less is lost where the products rejoin. Surfaces, chains and routes of several steps aren't counted, and can be far faster. Against 5 measured rates of silanes' and aluminium alkyls' eliminations at high pressure, the rates were off by a mean factor of 18.1 in ωB97M-V, 19.8 in PBE0-D3(BJ) and 86.0 in r²SCAN-D4. As free-energy barriers, in ωB97M-V, 8 differences between them of over 0.2 eV (0.68 on average) were 29% off, and 100% had the right sign. So ωB97M-V missed our pass mark (tenfold, with differences under 50% off and 85% right in sign). No transition metal's rate was checked, nor the slowing at low pressure. These rates aren't in the simulation.", "RuO4": {"fastest_at_400_°C": "RuO4 → RuO3 + O", "doubts": ["Some of these results are doubtful; see the notes after them."], "log10 of a ceiling on the calculated channels' forward rate per second at 200, 300 and 400 °C": {"ωB97M-V": [-20.2, -14.3, -10.3], "PBE0-D3(BJ)": [-25.2, -18.4, -13.7], "r²SCAN-D4": [-33.4, -25.1, -19.3], "ωB97M(2)": [-27.5, -20.3, -15.3], "CCSD(T)": [-25.0, -18.2, -13.6]}, "notes_on_the_results": {"doubts": ["The total lacks RuO4 → RuO2 + O2, which has no rate but may be faster."]}}, "Al(C2H5)3": {"fastest_at_400_°C": "Al(C2H5)3 → AlH(C2H5)2 + C2H4", "log10 of the calculated channels' forward rate per second at 200, 300 and 400 °C": {"ωB97M-V": [-1.5, 1.0, 2.8], "PBE0-D3(BJ)": [-0.8, 1.6, 3.3], "r²SCAN-D4": [0.5, 2.6, 4.2], "ωB97M(2)": [-2.0, 0.6, 2.4], "CCSD(T)": [-1.8, 0.8, 2.6]}}}}, "simulated_growth": {"about": "Simulated every 25 °C. Growth is the metal's atoms a nm² in the last cycle, and counts from 0.15. It's unlimited, as in chemical vapour deposition, if it's over 30 or if a dose of the precursor by itself still deposits over a quarter as much after 200 to 1,900 s of it, on the shared steps, which lack any traps or routes that this cycle's add. That deposit may then still be changing, by tenfold or more. What one reactant deposits otherwise is named at about that share, and etching is a net loss of the metal. Such rates assume an endless supply of gas. Self-limited growth needn't be saturated, since the cycle may clear the residues that stop a reactant by itself. A window is where growth is self-limited, the metal's share of the deposit is within 9 at.% of the film's, the precursor doesn't go on depositing with its residues, and no foreign solid is named. One is named only if it's favoured at the end of every dose (in unlimited growth, of the precursor's), among the elements and the incomplete set of compounds, nearly all binary, that were calculated. The face also has to hold over one atom a nm² of each of its foreign elements, even if only in whole ligands, so a solid may be favoured within a window too. Of several, the one that gains most for each of its atoms is named, though another may be more stable. All four functionals put every checked deposition from a halide, a carbonyl or RuO4 too far uphill, by about half of its enthalpy's mean size, so a lack of growth, or etching, may be false even where they agree.", "doubt": "Near or below the simulated amounts of O*, DFT's layers rebuild the face or react, so their saturation is unsure, and a real face may go on reacting.", "rev-vdW-DF2": {"outcomes": {"50 to 100 °C": "no growth of RuAl, with solid Al2O3 favoured", "125 to 650 °C": "no growth of RuAl, with solid Al2O3 favoured; the co-reactant by itself, from the clean face, goes on depositing its own metal"}, "°C": [100, 150, 200, 250, 300, 350, 400], "Ru in a cycle": [0, 0, 0, 0, 0, 0, 0], "Al in a cycle": [0, 0, 0, 0, -0.0099, -0.013, 0], "Ru from the precursor alone": [0, 0, 0, 0, 0, 0.013, 0], "atoms from Al(C2H5)3 alone, in one dose after a long exposure of the clean face": [0.11, 6.7, 140, 2000, 17000, 110000, 520000], "still_changing_in_the_last_cycle": "325 to 350 °C", "where_the_film_loses_almost_only_Al,_which_can't_last": "375 °C", "at_400_°C_where_the_cycles_give_no_growth": {"left_on_each_nm2": {"O*": 23, "AlO*": 5.5}, "most_limiting_step": "The face is still slowly filling with O, of which the doses remove less than they bring."}}, "r²SCAN+rVV10": {"outcomes": {"50 to 125 °C": "no growth of RuAl, with solid Al2O3 favoured", "150 to 650 °C": "no growth of RuAl, with solid Al2O3 favoured; the co-reactant by itself, from the clean face, goes on depositing its own metal"}, "°C": [100, 150, 200, 250, 300, 350, 400], "Ru in a cycle": [0, 0, 0, 0, 0, 0, 0], "Al in a cycle": [0, 0, 0, 0, 0, 0, 0], "Ru from the precursor alone": [0.013, 0, 0.019, 0, 0, 0, 0], "atoms from Al(C2H5)3 alone, in one dose after a long exposure of the clean face": [0, 0.42, 12, 190, 2000, 15000, 86000], "at_400_°C_where_the_cycles_give_no_growth": {"left_on_each_nm2": {"O*": 23}, "most_limiting_step": "The face is still slowly filling with O, of which the doses remove less than they bring."}}, "optB88-vdW": {"outcomes": {"50 to 100 °C": "no growth of RuAl, with solid Al2O3 favoured", "125 to 650 °C": "no growth of RuAl, with solid Al2O3 favoured; the co-reactant by itself, from the clean face, goes on depositing its own metal"}, "°C": [100, 150, 200, 250, 300, 350, 400], "Ru in a cycle": [0.0077, 0, 0, 0, 0, 0, 0], "Al in a cycle": [0, 0, 0, 0, -0.017, 0, 0], "Ru from the precursor alone": [0, 0.013, 0, 0, 0, 0.016, 0], "atoms from Al(C2H5)3 alone, in one dose after a long exposure of the clean face": [0.016, 2.9, 68, 1000, 9800, 66000, 350000], "still_changing_in_the_last_cycle": "325 °C", "at_400_°C_where_the_cycles_give_no_growth": {"left_on_each_nm2": {"O*": 23, "AlO*": 5.5}, "most_limiting_step": "The face is still slowly filling with O, of which the doses remove less than they bring."}}, "RPBE": {"outcomes": {"50 to 650 °C": "no growth of RuAl, with solid Al2O3 favoured"}, "°C": [100, 150, 200, 250, 300, 350, 400], "Ru in a cycle": [0, 0, 0, 0, 0, 0, 0], "Al in a cycle": [0, 0, 0, 0, -0.022, 0, 0], "Ru from the precursor alone": [0, 0, 0, 0, 0, 0, 0], "still_changing_in_the_last_cycle": "325 °C", "where_the_film_loses_almost_only_Al,_which_can't_last": "300 °C", "at_400_°C_where_the_cycles_give_no_growth": {"left_on_each_nm2": {"O*": 23, "AlO*": 5.5}}}, "rev-vdW-DF2, if every adsorbate crowds every other": {"50 to 100 °C": "no growth of RuAl, with solid Al2O3 favoured", "125 to 650 °C": "no growth of RuAl, with solid Al2O3 favoured; the co-reactant by itself, from the clean face, goes on depositing its own metal"}}, "one_simulated_cycle": {"about": "Cycle 100 of rev-vdW-DF2's simulation at 400 °C, on each nm². Only the largest amounts are given.", "doses": [{"dose": "RuO4", "gases_given_off_less_taken_up": {}, "left_after_its_purge": {"O*": 23, "AlO*": 5.5}, "change_in_solids": {}}, {"dose": "Al(C2H5)3", "gases_given_off_less_taken_up": {}, "left_after_its_purge": {"O*": 23, "AlO*": 5.5}, "change_in_solids": {}}]}, "simulated_window_up_to_400_°C": {"rev-vdW-DF2": "none", "r²SCAN+rVV10": "none", "optB88-vdW": "none", "RPBE": "none", "agreement": "No functional has one.", "rev-vdW-DF2, if every adsorbate crowds every other": "none"}}